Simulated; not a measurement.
{"formula": "CrZrF6", "space_group": "I4/mmm", "property": "effective masses", "method": {"name": "r²SCAN+U without spin–orbit coupling or phonons, as the bare bands' conductivity masses, averaged over each edge's carriers at 300 K", "program": "The DFT code and BoltzTraP2 26.3.1"}, "notes": ["A carrier's mass is the harmonic mean over directions.", "The distance to the next band is the least at one k-point, among the states within 0.1 eV of the edge.", "The masses are averaged over magnetic domains.", "The moments are held in their order, which a real crystal may have lost at 300 K. Another order, even of nearly the same energy, can halve or double a heavy mass.", "Values are capped at 50 mₑ. A heavier mass is only rough, and the interpolation's noise can make it far too light.", "These masses can depend strongly on the U, and with the same U two codes differed by a quarter in one of our tests. Real carriers in such a crystal may hop as small polarons, which are left out.", "The remaining notes are on the crystal's structure and ground state.", "In our tests on five chlorides and bromides, the gap in r²SCAN with a U was up to 1.5 eV too narrow. We have tested no fluoride, whose gap may be several eV too narrow.", "r²SCAN+U can choose the wrong magnetic order, or give one to a crystal that really has none.", "With a U, an order of the d orbitals can distort a crystal far more than it really does."], "caution": "Some of these results are doubtful; see the notes after them.", "structure": {"cell": {"a": 5.701, "c": 8.592}, "sites": [["Cr", "2a", 0, 0, 0], ["Zr", "2b", 0, 0, 0.5], ["F", "4e", 0, 0, 0.2689], ["F", "8h", 0.2484, 0.2484, 0]], "relaxed_in": "r²SCAN+U (U = 1 eV on Cr)", "starting_structure": "a calculated one from the Materials Project"}, "values": {"electron_mass_mₑ": 9.5, "electron_masses_by_direction_mₑ": {"in the ab plane": 6.4, "along c": "over 50"}, "electron_density_of_states_mass_mₑ": 11, "effective_density_of_conduction_states_at_300_K_per_cm3": 9.4e+20, "distance_to_the_next_conduction_band_of_its_spin_eV": 0.29, "hole_mass_mₑ": 31, "hole_masses_by_direction_mₑ": {"in the ab plane": 39, "along c": 22}, "hole_density_of_states_mass_mₑ": 15, "effective_density_of_valence_states_at_300_K_per_cm3": 1.4e+21, "distance_to_the_next_valence_band_of_its_spin_eV": 1.08}, "ground_state": {"method": "r²SCAN+U", "program": "dft", "energy_above_hull_meV_per_atom": 37, "magnetic_order": "antiferromagnetic"}, "notes_on_the_results": {"notes": ["Electrons: 6.37 mₑ in the ab plane and 4300 along c, with a harmonic mean of 9.55. Their density-of-states mass, with all bands and valleys, is 11.2 mₑ. At the edge's own wavevector, the next band of its spin lies 0.37 eV higher. Among the states within 0.1 eV of the edge, that vertical distance falls to about 0.29 eV.", "The gap of these bands, 2.00 eV, is well under HSE06's, 3.81, but HSE06 can overstate the gaps of such compounds, so either may be the nearer.", "The magnetic cell is twice as large as the crystal's primitive cell. That folds the bands, so the next band can be the same one, brought from another wavevector.", "The remaining notes are on the crystal's structure and ground state.", "The crystal's relaxation began in space group Fm-3m with 8 atoms in the primitive cell, and didn't keep that symmetry.", "The lowest calculated mixture of competing phases rests on the fitted energy of Cr, with which that metal's compounds are usually off by 0.1 eV for each of its atoms, and seldom by over 0.3. Alloys and other metal-rich compounds of Cr are left out in r²SCAN+U, and one of them might lower the mixture."], "on_the_method": {"known_error": "We have no test on magnets or on bands as narrow as its electrons' and holes', whose masses depend strongly on the functional and the U, and whose real carriers often hop as small polarons."}}, "run_times": {"this_property": ["r²SCAN+U single point with band energies, 5 runs (16 atoms, 256 k-points, spin-polarised): from 21 s (bands at 1 k-point) to 68 s (bands at 153 k-points) on 16 vCPUs (AMD EPYC), summing to 3.5 min.", "BoltzTraP2, band interpolation and Boltzmann transport (16 atoms, 8 bands, 174 irreducible k-points): 5 s on 4 vCPUs (AMD EPYC).", "Together these used 57 vCPU-minutes."]}}